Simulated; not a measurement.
{"formula": "Na4MnSc3Te8", "space_group": "R-3m", "property": "relaxed structure and formation energy", "method": {"name": "r²SCAN+rVV10", "program": "dft"}, "notes": ["A learned potential took the relaxation's first steps, and DFT finished it. No distortion of lower symmetry was looked for, except any that an order of spins or orbitals brings, so the crystal may be unstable against one.", "The values with spin–orbit coupling rest on a further run, with no atom moved and the spins started along c. All the others leave it out.", "The hull is built from a list of measured and predicted phases of these elements, in the same method. Most of those were relaxed by a learned potential and then loosely by DFT, which in a few left the potential's cell as it was.", "In our tests the cohesive energies of 22 transition metals missed by 0.4 eV per atom on average, and a compound carries its elements' errors in proportion.", "The states at the Fermi level are averaged over about 0.1 eV.", "A label such as Na1 counts that element's sites, in the structure's order.", "Our list of phases has no other structure of this formula, so none was compared.", "r²SCAN+rVV10 can give a metal moments that are too large, or that the real one lacks, and can choose the wrong order."], "values": {"formation_energy_eV_per_atom": -1.221, "energy_above_hull_meV_per_atom": 20, "cohesive_energy_eV_per_atom": 3.76, "band_gap_eV": 0.0, "states_at_fermi_level_per_eV_per_atom": 0.22, "unenhanced_sommerfeld_coefficient_mJ_per_K2_per_mol_of_atoms": 0.52, "density_g_per_cm3": 4.82, "volume_Å3_per_atom": 28.05, "magnetic_order": "ferromagnetic", "kind_of_order_is_decided_in_this_method": true, "net_moment_μB_per_formula_unit": 4.05, "formation_energy_with_spin_orbit_eV_per_atom": -1.216, "band_gap_with_spin_orbit_eV": 0.0, "states_at_fermi_level_with_spin_orbit_per_eV_per_atom": 0.26, "dimensions_of_bonding": 3, "is_polar": false, "nearest_neighbours_Å": {"Mn–Te": 2.88, "Sc–Te": 2.92, "Na–Te": 3.16}, "neighbours": {"Na1": "6 Te at 3.22 Å [NaTe₆ octahedron, angles 82 to 98°]", "Na2": "6 Te (2 at 3.16 and 4 at 3.17 Å) [NaTe₆ octahedron, angles 81 to 99°]", "Mn": "6 Te at 2.88 Å [MnTe₆ octahedron]", "Sc": "6 Te (4 at 2.92 and 2 at 2.93 Å) [ScTe₆ octahedron]", "Te1": "3 Sc at 2.93 Å and 3 Na at 3.16 Å", "Te2": "1 Mn at 2.88 Å, 2 Sc at 2.92 Å and 3 Na (2 at 3.17 and 1 at 3.22 Å)"}, "lowest_mixture_of_other_formulas": [{"formula": "NaScTe2", "space_group": "R-3m", "share_of_atoms": 0.75, "formation_energy_eV_per_atom": -1.409, "structure_is_by_analogy": true}, {"formula": "Na2MnTe2", "space_group": "Ibam", "share_of_atoms": 0.156, "formation_energy_eV_per_atom": -0.93, "structure_is_by_analogy": true}, {"formula": "MnTe2", "space_group": "P-3m1", "share_of_atoms": 0.094, "formation_energy_eV_per_atom": -0.41, "structure_is_by_analogy": true}], "energy_above_that_mixture_meV_per_atom": 20}, "structure": {"cell": {"a": 8.354, "c": 22.276}, "sites": [["Na", "3a", 0, 0, 0], ["Na", "9e", 0.5, 0, 0], ["Mn", "3b", 0, 0, 0.5], ["Sc", "9d", 0.5, 0, 0.5], ["Te", "6c", 0, 0, 0.2414], ["Te", "18h", 0.164, 0.836, 0.573]], "relaxed_in": "r²SCAN+rVV10", "before_relaxation": {"source": "a calculated one from the Alexandria database", "space_group": "R-3m", "cell": {"a": 8.392, "c": 22.684}, "sites": [["Na", "3a", 0, 0, 0], ["Na", "9e", 0.5, 0, 0], ["Mn", "3b", 0, 0, 0.5], ["Sc", "9d", 0.5, 0, 0.5], ["Te", "6c", 0, 0, 0.2404], ["Te", "18h", 0.163, 0.837, 0.5716]]}}, "notes_on_the_results": {"notes": ["Through its 6 Te, Na1 shares edges with 6 Na and 6 Sc, and corners with 6 Mn. Through its 6 Te, Na2 shares edges with 6 Na, 2 Mn and 4 Sc, and corners with 6 Sc. Through its 6 Te, Mn shares edges with 6 Na and 6 Sc, and corners with 6 Na. Through its 6 Te, Sc shares edges with 6 Na, 2 Mn and 4 Sc, and corners with 6 Na.", "The formation energy is relative to bcc Na, antiferromagnetic δ-Mn (lower in r²SCAN+rVV10 than its usual form), hcp Sc (ferromagnetic in r²SCAN+rVV10, unlike the real metal; the moments lower that metal by about 40 meV per Sc atom) and trigonal Te.", "The MnTe₂ in the mixture lies 5 meV per atom below a measured form, which is in space group Pa-3 (COD 1011352).", "Its Fermi level lies about 0.4 eV below a gap of about 0.7 eV, with 1 hole between them for every 16 atoms."], "on_the_method": {"known_error": "On compounds with a large volume per atom in our tests, it missed measured formation enthalpies by 0.06 eV per atom and volumes by 1.7% on average. Its competing phases and elements may have used any of our builds. Put on one zero, their energies agreed within 0.13 meV per atom in nine of ten, but about one magnetic run in fifty ended in another state."}}, "run_times": {"relaxation_and_ground_state": ["The learned potential PET-OMat, first guess at the structure, which DFT may not use (16 atoms): 7 s on 4 vCPUs (AMD EPYC).", "r²SCAN+rVV10 single point (16 atoms, 25 k-points, spin-polarised): 33 s on 4 vCPUs (Intel Xeon).", "r²SCAN+rVV10 single point, 12 runs (spin-polarised): from 11 s (16 atoms, 50 k-points, light settings) to 7.9 min (64 atoms, 64 k-points, light settings) on 16 vCPUs (Intel Xeon), summing to 15 min.", "r²SCAN+rVV10 relaxation (16 atoms, 108 k-points, spin-polarised, 6 steps): 29 s on 16 vCPUs (Intel Xeon).", "r²SCAN+rVV10 single point with band energies, 2 runs (16 atoms, 8×8×8 k-mesh, spin-polarised): 67 s (bands at 65 k-points) and 68 s (bands at 3 k-points) on 16 vCPUs (Intel Xeon).", "r²SCAN+rVV10 single point with density of states (16 atoms, 50 k-points, 400-point k-mesh for the density of states, spin-polarised): 20 s on 16 vCPUs (Intel Xeon).", "r²SCAN+rVV10+SOC single point with density of states (16 atoms, 50 k-points, 400-point k-mesh for the density of states): 41 s on 16 vCPUs (Intel Xeon).", "Together these used 4.9 vCPU-hours."]}}